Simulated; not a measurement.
{"material": "amorphous CaMgSi₂O₆", "defect": "Fe in place of Mg", "method": "These results are calculated by density functional theory, in the hybrid HSE06 unless a key names another functional. The film is modelled by 6 periodic cells, with no surface, which were chosen from 8 for a low energy, a wide gap and few dangling bonds. First the learned potential PET-MAD-S 1.6 quenched them from the melt at about 70 K/ps, with springs to keep hot anions from pairing. r²SCAN then aged each by keeping whichever of over 100 local disturbances lowered it, and r²SCAN+rVV10 relaxed it to zero stress. Plain r²SCAN then relaxed its atoms once more. Each site is a random Mg atom of a cell. The film only relaxes about the defect, and isn't melted or annealed with it, so an impurity that was there during growth may be bonded otherwise. Our plane-wave PAW DFT code relaxed each charge at fixed volume and spin, first in r²SCAN (500 eV) from distorted starts and from the neighbouring charges' structures, and then in HSE06 (450 eV) from the best of those, at the k-point (¼, ¼, ¼), with Γ too for the band edges. Spin–orbit coupling and zero-point motion are left out. Charged cells have Kumagai and Oba's correction, and vertical levels that of Gake et al., both in our own code, with the film's dielectric constants from perturbation theory in r²SCAN, at Γ in one to three of its cells.", "known_error": "In our tests, mostly on vacancies, H and main-group guests in oxides and nitrides, a site's thermodynamic level in HSE06 moved by 0.05 eV in VASP at the same structures (root mean square), by 0.2 in a cell four times as large, and by 0.2 with 60% more starts, which moved a mean of six sites by 0.1. Most hardly moved, and a few by 1 eV or more. Those starts moved HSE06's vertical levels by 0.4 eV, and formation energies in both HSE06 and r²SCAN by 0.2, apart from two sites in Si₃N₄. Where we compared them, HSE06's gaps of such cells lay from about 1.5 eV under measured ones (SiO₂ and AlN) to about 1 over (Nb₂O₅), so whether a level near an edge is in a real film's gap isn't settled.", "check_against_measurements": "In HSE06, eleven vertical levels in amorphous oxides were 0.9 eV from measured absorption, photoemission and detrapping energies (root mean square), which misses our bar of 0.6, though an absorption also has the attraction that these leave out. The error in a change was 1.2 eV, against 2.1 for predicting none. HSE06's thermodynamic levels in two silicate glasses failed against redox potentials in melts: under 80% of pairs were in order, and changes were worse than predicting none. A melt compensates each charge and these cells don't, and the errors follow the defect's charge, by about 1 eV for each unit.", "warnings": ["Some of these results are doubtful; see the notes after them."], "definitions": "A level is the Fermi level at which two relaxed charges are equal in energy, whatever barrier lies between them. A vertical level keeps the atoms of its first charge, and has no attraction between electron and hole. Each method's edges are its own highest filled and lowest empty levels of the same cell with nothing added. They can be tail states, and they and the film's own traps can lie on the miscoordinated atoms that a fast quench leaves. U is the level at which a charge gains an electron less that at which it loses one. It is given only at sites where every carrier is on or beside the defect, and the spin on the Fe changes in both steps with no bond between anions made or broken, so its mean needn't be the difference of the mean levels. A carrier counts as spread if under about half of it lies in a sphere of 15 atoms' volume. So small a cell can't hold a shallow, hydrogen-like state. A state with no unpaired electron is spin-restricted. Each method has its own state of each charge, which is the lowest that it found, except that one with a spread carrier has to be 0.7 eV lower to count, and one with a carrier trapped elsewhere 0.5 eV. Charges that weren't tried can be lower, as the film itself can trap further carriers. A bond is any contact within 0.45 Å of the covalent radii's sum that no third atom bridges at over 80°. Formation energies have the Fermi level at the method's own valence edge, and exchange atoms with bcc Fe and hcp Mg. They leave out what the glass itself gained, where undoing the defect shows a gain. If the Fe held all the change, its formal valence would be the charge plus 2. An atom's spin or share is that in its Voronoi cell.", "charges_tried": ["+2", "+1", "0", "−1"], "site": "3 of 6", "place_angstrom": [6.92, 0.76, 2.36], "bonds_of_the_Mg_that_was_there_in_r2scan": "O at 1.93, O at 1.96, O at 1.97, O at 2.00 Å", "the_host_cells_atoms_by_number_of_bonds_in_r2scan": {"Ca": {"5": 4, "6": 6, "7": 1}, "Mg": {"4": 4, "5": 7}, "O": {"2": 11, "3": 40, "4": 15}, "Si": {"4": 22}}, "structure_before_relaxing_made_from_the_r2scan_host": {"lattice_angstrom": [[11.622, -0.359, -0.259], [-0.357, 11.335, -0.173], [-0.255, -0.173, 10.969]], "positions_angstrom": {"Ca1": [0.54, 7.76, 4.65], "Ca2": [9.07, 4.69, 5.91], "Ca3": [0.15, 11.12, 7.17], "Ca4": [4.3, 0.24, 0.32], "Ca5": [9.19, 4.87, 10.16], "Ca6": [8.46, -0.28, 8.36], "Ca7": [4.48, 10.67, 4.6], "Ca8": [3.11, 3.06, 8.64], "Ca9": [10.81, -0.3, 0.75], "Ca10": [5.6, 4.56, 5.82], "Ca11": [0.74, 7.85, 9.9], "Mg12": [5.61, 5.3, 9.33], "Mg13": [6.71, 1.48, 6.3], "Mg14": [8.2, 2.19, -0.37], "Mg15": [2.8, 6.15, 7.82], "Mg16": [4.06, 7.84, -0.07], "Mg17": [9.56, 5.81, 2.97], "Mg18": [2.21, 0.41, 3.01], "Mg19": [0.84, 6.33, 1.65], "Mg20": [8.25, 8.62, 2.65], "Mg21": [2.16, 2.06, 5.85], "O22": [10.85, 8.98, -0.15], "O23": [5.67, 7.03, 10.52], "O24": [8.73, 8.21, 6.89], "O25": [3.08, 7.79, 9.02], "O26": [7.26, 6.12, 6.03], "O27": [7.15, 4.01, 9.67], "O28": [8.58, 4.17, 3.78], "O29": [4.02, 3.49, 3.07], "O30": [1.01, 3.69, 1.82], "O31": [4.77, 8.19, 4.62], "O32": [6.48, -0.25, 0.69], "O33": [8.57, 9.26, 4.53], "O34": [7.12, 1.59, 8.7], "O35": [5.03, 1.04, 2.61], "O36": [-0.03, 4.59, 6.42], "O37": [8.9, 4.76, 1.36], "O38": [9.87, 7.63, 2.1], "O39": [11.11, 6.45, 0.07], "O40": [5.65, 2.38, 4.85], "O41": [10.99, 9.04, 5.62], "O42": [4.47, 6.4, 6.77], "O43": [5.17, 0.35, 6.9], "O44": [8.03, 2.24, 1.68], "O45": [9.67, 2.65, 9.95], "O46": [8.4, 9.96, 1.32], "O47": [2.32, 6.38, 0.35], "O48": [0.21, 3.33, 8.71], "O49": [1.51, 3.92, 4.4], "O50": [1.51, 7.89, 2.59], "O51": [1.84, 6.33, 5.78], "O52": [4.87, 5.84, 3.53], "O53": [2.81, 10.09, 3.13], "O54": [8.15, 0.1, 6.23], "O55": [9.63, 0.35, 4.06], "O56": [10.62, 0.55, 8.44], "O57": [4.43, 5.06, 0.99], "O58": [2.76, 9.29, 0.54], "O59": [6.45, 4.13, 2.27], "O60": [4.18, 7.98, 2.1], "O61": [7.07, -0.4, 3.93], "O62": [10.91, 2.46, 3.39], "O63": [8.41, 7.16, 10.77], "O64": [4.31, 1.4, 9.43], "O65": [8.61, 0.13, 10.57], "O66": [7.11, 9.23, 9.81], "O67": [0.49, 1.91, -0.14], "O68": [1.22, 9.38, 8.18], "O69": [0.41, 1.23, 5.52], "O70": [3.24, 1.35, 4.42], "O71": [2.52, 1.4, 1.35], "O72": [3.43, 8.89, 6.63], "O73": [-0.14, 5.52, 3.2], "O74": [3.64, 5.17, 9.47], "O75": [3.63, 10.36, 8.76], "O76": [2.55, 3.91, 6.66], "O77": [2.66, 0.96, 7.46], "O78": [0.99, 5.87, 8.55], "O79": [9.98, 4.96, 8.04], "O80": [2.27, 3.46, 10.8], "O81": [7.18, 6.83, 8.55], "O82": [0.27, 0.48, 2.98], "O83": [6.72, 7.58, 2.8], "O84": [6.11, 8.46, 6.8], "O85": [5.3, 3.73, 7.98], "O86": [9.81, 6.86, 4.77], "O87": [7.49, 3.29, 6.84], "Si88": [4.68, 7.89, 6.23], "Si89": [4.12, 0.47, 8.12], "Si90": [8.08, 10.86, 4.6], "Si91": [6.8, 3.13, 8.32], "Si92": [7.06, 7.61, 9.99], "Si93": [11.14, 0.91, 3.92], "Si94": [-0.14, 4.84, 8.08], "Si95": [2.72, 8.84, 2.12], "Si96": [10.9, 1.89, 9.28], "Si97": [2.79, 9.11, 8.15], "Si98": [9.58, 8.3, 5.47], "Si99": [7.32, 7.36, 7.0], "Si100": [10.15, 7.7, 0.5], "Si101": [3.21, 5.12, -0.06], "Si102": [1.65, 2.6, 0.78], "Si103": [4.53, 2.08, 3.73], "Si104": [0.33, 3.98, 3.28], "Si105": [5.23, 7.41, 3.24], "Si106": [8.06, 3.76, 2.3], "Si107": [7.54, 10.51, 0.08], "Si108": [4.97, 4.62, 2.44], "Si109": [1.49, 4.78, 5.79], "Fe110": [6.92, 0.76, 2.36]}}, "gap_in_hse06_ev": 5.66, "gap_in_r2scan_ev": 4.54, "levels": [{"charges": "+2/+1", "above_valence_edge_in_hse06_ev": 0.09, "below_conduction_edge_in_hse06_ev": 5.57, "above_valence_edge_in_r2scan_ev": -0.59, "notes_on_hse06": ["Here a carrier lies mainly on the film's atoms beyond the defect's first neighbours at charge +2, in a trap that the film has anyway or that the defect made."]}, {"charges": "+1/0", "above_valence_edge_in_hse06_ev": 2.51, "below_conduction_edge_in_hse06_ev": 3.15, "above_valence_edge_in_r2scan_ev": 1.99}, {"charges": "0/−1", "above_valence_edge_in_hse06_ev": 4.93, "below_conduction_edge_in_hse06_ev": 0.73, "above_valence_edge_in_r2scan_ev": 3.73}], "vertical_levels": [{"from_charge": "+1", "to_charge": "0", "above_valence_edge_in_hse06_ev": 3.93, "below_conduction_edge_in_hse06_ev": 1.73}, {"from_charge": "0", "to_charge": "+1", "above_valence_edge_in_hse06_ev": 1.11, "below_conduction_edge_in_hse06_ev": 4.54}, {"from_charge": "−1", "to_charge": "0", "above_valence_edge_in_hse06_ev": 3.34, "below_conduction_edge_in_hse06_ev": 2.32}], "u_by_charge_in_hse06_ev": {"0": 2.42}, "states_in_hse06": [{"charge": "+2", "unpaired_electrons": 6, "carriers": "some trapped elsewhere in the film", "lowest_of_the_charges_tried_at_fermi_levels": "below 0.09 eV", "formation_energy_in_r2scan_ev": 2.11, "correction_included_in_hse06_ev": 0.98, "bonds_of_the_added_Fe": "O at 1.85, O at 1.89, O at 1.89, O at 1.92 Å", "atoms_with_most_spin": [{"atom": "Fe110", "spin": 4.26}, {"atom": "O34", "spin": 0.54, "from_the_added_atom_angstrom": 4.6, "bonds": "Si at 1.68, Mg at 2.17, Ca at 2.79 Å"}, {"atom": "O64", "spin": 0.4, "from_the_added_atom_angstrom": 4.6, "bonds": "Si at 1.66, Ca at 2.32, Ca at 2.52 Å"}, {"atom": "O35", "spin": 0.2, "from_the_added_atom_angstrom": 1.9, "bonds": "Si at 1.63, Fe at 1.85, Ca at 2.66 Å"}], "other_minima": [{"uncorrected_energy_over_this_in_hse06_ev": 0.0, "unpaired_electrons": 4}, {"uncorrected_energy_over_this_in_hse06_ev": 1.28, "unpaired_electrons": 2, "carriers": "on or beside the defect"}], "unpaired_electrons_tried_in_either_method": [0, 2, 4, 6], "starts": {"HSE06": 5, "r²SCAN": 20}, "largest_force_ev_per_angstrom": 0.018, "relaxed_positions_of_atoms_that_moved_over_0.15_angstrom": {"Ca6": [8.59, -0.51, 8.36], "O34": [6.8, 1.56, 8.87], "O61": [7.13, -0.25, 3.98], "O64": [4.63, 1.43, 9.32], "O77": [2.79, 1.04, 7.49], "O87": [7.58, 3.1, 6.99]}}, {"charge": "+1", "unpaired_electrons": 5, "carriers": "on or beside the defect", "lowest_of_the_charges_tried_at_fermi_levels": "above 0.09 eV and below 2.51 eV", "formation_energy_in_r2scan_ev": 1.52, "correction_included_in_hse06_ev": 0.3, "bonds_of_the_added_Fe": "O at 1.84, O at 1.89, O at 1.89, O at 1.92 Å", "atoms_with_most_spin": [{"atom": "Fe110", "spin": 4.25}, {"atom": "O35", "spin": 0.2, "from_the_added_atom_angstrom": 1.8, "bonds": "Si at 1.63, Fe at 1.84, Ca at 2.66 Å"}, {"atom": "O32", "spin": 0.16, "from_the_added_atom_angstrom": 1.9, "bonds": "Si at 1.62, Fe at 1.92, Ca at 2.35 Å"}, {"atom": "O44", "spin": 0.16, "from_the_added_atom_angstrom": 1.9, "bonds": "Si at 1.68, Fe at 1.89, Mg at 2.17 Å"}], "unpaired_electrons_tried_in_either_method": [1, 3, 5], "starts": {"HSE06": 1, "r²SCAN": 12}, "largest_force_ev_per_angstrom": 0.025, "relaxed_positions_of_atoms_that_moved_over_0.15_angstrom": {"Ca7": [4.4, 10.63, 4.73]}}, {"charge": "0", "unpaired_electrons": 4, "carriers": "on or beside the defect", "lowest_of_the_charges_tried_at_fermi_levels": "above 2.51 eV and below 4.93 eV", "formation_energy_in_r2scan_ev": 3.51, "bonds_of_the_added_Fe": "O at 1.95, O at 1.98, O at 2.01, O at 2.09 Å", "atoms_with_most_spin": [{"atom": "Fe110", "spin": 3.69}], "other_minima": [{"uncorrected_energy_over_this_in_hse06_ev": 0.12, "unpaired_electrons": 4}], "unpaired_electrons_tried_in_either_method": [0, 2, 4], "starts": {"HSE06": 2, "r²SCAN": 12}, "largest_force_ev_per_angstrom": 0.027}, {"charge": "−1", "unpaired_electrons": 3, "carriers": "on or beside the defect", "lowest_of_the_charges_tried_at_fermi_levels": "above 4.93 eV", "formation_energy_in_r2scan_ev": 7.25, "correction_included_in_hse06_ev": 0.09, "bonds_of_the_added_Fe": "O at 1.90, O at 1.99, O at 2.15 Å", "atoms_with_most_spin": [{"atom": "Fe110", "spin": 3.13}], "unpaired_electrons_tried_in_either_method": [1, 3, 5], "starts": {"HSE06": 1, "r²SCAN": 21}, "largest_force_ev_per_angstrom": 0.047, "relaxed_positions_of_atoms_that_moved_over_0.15_angstrom": {"Ca1": [0.66, 7.84, 4.77], "Ca4": [4.44, 0.41, 0.4], "Ca7": [4.56, 10.66, 4.46], "Ca9": [10.52, -0.26, 0.8], "Ca11": [0.87, 7.87, 10.05], "Mg16": [4.51, 8.47, -0.1], "O26": [7.26, 6.19, 5.89], "O29": [4.07, 3.41, 2.93], "O32": [6.0, -1.2, 0.38], "O34": [7.1, 1.66, 8.54], "O35": [5.07, 0.92, 2.72], "O37": [8.91, 4.92, 1.36], "O44": [8.21, 2.38, 1.64], "O46": [8.22, 9.86, 1.16], "O47": [2.17, 6.24, 0.42], "O61": [7.1, -0.5, 3.8], "O63": [8.49, 7.14, 10.64], "O65": [8.1, 0.15, 10.58], "O66": [7.25, 9.18, 9.6], "O81": [7.24, 6.77, 8.42], "Si92": [7.17, 7.58, 9.84], "Si107": [7.23, 10.35, 0.0], "Fe110": [7.01, 1.09, 2.36]}}], "notes_on_the_results": {"warnings": ["HSE06 often shares a hole between two O in silica, as at five of our six sites of Al there, where spin resonance finds it on one."]}}